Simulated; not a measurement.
{"formula": "La3Co4", "space_group": "Immm", "property": "orbital make-up of the electronic states", "method": {"name": "r²SCAN, with Löwdin's projections of the states", "program": "our DFT code", "known_error": "In our tests on 61 crystals, our DFT code and VASP agreed within 0.05 eV on a centre and 1 point on a share nine times in ten, but another choice of orbitals often changes a share by 10 to 60% of itself, and typically moves a centre by 0.1 eV, or by 0.3 for an early metal's d and 0.7 for a metal's p."}, "notes": ["Our DFT code projects the states on free atoms' orbitals, made orthogonal by Löwdin's method, and our own script averages over energy, so counts and shares are approximate.", "A shell's centre is the mean energy of the middle 80% of its filled states, over all its element's atoms, and its marks are the means around their 10% and 90% points. Its count includes its share of the bonds, so a formally empty shell has one too.", "Energies are from the Fermi level, and states are counted down to −12 eV, or −17 for La 5d. A shell may have gaps between its marks, so its centre is a mean and needn't be a level. Weight in a distant band can pull a mark far out, and the centre too.", "Densities of states are of both spins, and are converged to about 5%, except beside narrow peaks and in dips. Those at the Fermi level are averaged over about 0.1 eV, so beside a steep edge they take in its tail.", "The rest of the states lies in shells that aren't named, such as most elements' outer s, or in no orbital, as between the atoms. Most metals' empty p shells aren't projected on, so their neighbours' counts and shares take in part of that weight.", "The d shell of La is wide enough to take in part of the neighbours' states, so its weight in the filled states and at the Fermi level can be too high.", "The f shell of La is empty in the free atom, so its count is mixed in from other states, and its weight in the filled states and at the Fermi level depends much on the projection.", "The remaining notes are on the crystal's structure and ground state.", "r²SCAN puts the magnetic metals Cr, Fe and Co too low in energy beside many of their compounds, so one that has been made can seem unstable, most of all where that element is among its competing phases.", "r²SCAN can give a metal moments that are too large, or that the real one lacks, and can choose the wrong order."], "caution": "The crystal's structure or ground state is in some doubt; see the notes after the results.", "structure": {"cell": {"a": 4.017, "b": 4.379, "c": 17.447}, "sites": [["La", "2a", 0, 0, 0], ["La", "4j", 0.5, 0, 0.186], ["Co", "4i", 0, 0, 0.4333], ["Co", "4j", 0.5, 0, 0.3709]], "relaxed_in": "r²SCAN", "starting_structure": "a calculated one from the Alexandria database"}, "values": {"filled_shells": {"La 5d": {"electrons_per_atom": 2.3, "centre_eV": -1.93, "lower_mark_eV": -3.9, "upper_mark_eV": -0.5}, "La 4f": {"electrons_per_atom": 0.2, "centre_eV": -1.45, "lower_mark_eV": -3.1, "upper_mark_eV": -0.4}, "Co 3d": {"electrons_per_atom": 7.8, "centre_eV": -2.23, "lower_mark_eV": -3.7, "upper_mark_eV": -0.9}}, "states_at_the_fermi_level_per_eV_per_atom": 0.31, "mean_states_per_eV_per_atom_in_ranges_from_the_fermi_level": {"−1.5 to 0 eV": 1.17, "−0.3 to 0 eV": 0.59, "0 to 0.3 eV": 0.7, "0 to 1.5 eV": 1.25}, "shares_at_the_fermi_level_percent": {"Co 3d": 42, "La 5d": 40, "La 4f": 3, "the rest": 15}, "states_at_the_fermi_level_per_eV_per_atom_of_its_element": {"La 5d": 0.29, "La 4f": 0.023, "Co 3d": 0.23}}, "ground_state": {"method": "r²SCAN", "program": "our DFT code", "energy_above_hull_meV_per_atom": 91, "magnetic_order": "antiferromagnetic"}, "notes_on_the_results": {"notes": ["Within 1.5 eV of the Fermi level the density of states, per eV and atom and averaged over about 0.1 eV, is highest (2.08) at the lower end of that range. Within 1.5 eV of the Fermi level it is lowest (0.31) at the Fermi level.", "The remaining notes are on the crystal's structure and ground state.", "In its magnetic order, a distortion strains the crystal by up to 0.4% and shifts atoms by up to 0.04 Å, which is averaged out in the structure that is given."]}, "run_times": {"this_property": ["Our DFT code, r²SCAN single point with density of states (14 atoms, 324 k-points, 2,312-point k-mesh for the density of states, spin-polarised): 3.5 min on 16 vCPUs (AMD EPYC)."]}}